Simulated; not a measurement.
{"molecule": "ZrF4(PMe3)", "what": "The cross section and rate for the ionisation of tetrafluoro(trimethylphosphine)zirconium by electrons, with its polarisability, in the gas", "formula": "C3H9F4PZr", "ligands": {"PMe3": "trimethylphosphine"}, "about": "Each species is calculated as one molecule in vacuum, in its lowest form found. Molecules are chosen to fill series, and some have never been made.", "series": ["The ions of MF4(PMe3), in the gas", "The ions of ZrF4L (L neutral), in the gas"], "method": {"structure": "The lowest form found of the neutral, a singlet, from starts that the learned potential OrbMol-v2 proposed. It was relaxed in ωB97X-D3(BJ), in PySCF.", "cross_section": "The binary-encounter-Bethe (BEB) model of Kim and Rudd (Phys. Rev. A 50, 3954), a formula with no fitted constant, on the binding and kinetic energies of Hartree–Fock orbitals from PySCF 2.15.1. Those are in def2-TZVP. The level with the largest share (96%) of the orbital that ωB97X-D3(BJ)'s ion lacks is moved to ωB97M-V's vertical ionisation energy, as is any that lies above that, and the others keep Hartree–Fock's energies, which are often too deep. The rates depend strongly on those levels, so they're rougher than the peak. It's the total over all the ions that a collision gives, but leaves out excitation followed by autoionisation. Orbitals of like energies are listed together. Atoms beyond Ne have that basis uncontracted, and SBKJC core potentials, after Huo and Kim (Chem. Phys. Lett. 319, 576). Ionisation from those cores is left out.", "on_G₀W₀'s_levels": "The same sum, on ωB97X-D3(BJ)'s orbitals in that basis, with their binding energies from PySCF's G₀W₀ (density-fitted, by analytic continuation), and with no level moved. Each estimates a band of the photoelectron spectrum, without spin–orbit coupling, though beyond about 20 eV a real band often breaks up into satellites. Levels that DFT puts deeper than 40 eV only keep DFT's energies, and are marked so. A level's make-up is Löwdin's, in the free atoms' orbitals.", "dipole_and_polarisability": "ωB97M-V without its VV10 term, in PySCF, with all electrons in x2c-TZVPPall and diffuse functions. The polarisability is the electronic part alone, from the dipole in small static fields."}, "checks_against_measurements": ["On 1 measured peak cross section of a transition metal's compound, BEB on Hartree–Fock's levels is off by 0.30 Å² (2.0%), but that is too few to judge. BEB on G₀W₀'s levels is off by 9.7%.", "The rates, and the cross sections away from the peak, aren't checked.", "On 23 measured first photoelectron bands of transition metals' compounds (mostly closed shells), G₀W₀ is off by a mean of 0.25 eV (2.6%) and at most 0.7 eV, which passes the limit of 5% that was set beforehand. Their deeper levels aren't checked.", "On 16 measured polarisabilities (of hydrides, halides, three metallocenes and OsO4), ωB97M-V is off by a mean of 0.31 Å³ (3.6%), which passes the limit of 6% that was set beforehand, as do its trends. It had no case like this one, so this counts as unchecked."], "vertical_ionisation_energy_eV": {"ωB97M-V": 9.87, "PBE0-D3(BJ)": 9.64, "r²SCAN-D4": 9.41, "B2GP-PLYP-D3(BJ)": 9.8}, "Hartree–Fock_orbitals_[binding_eV,kinetic_eV,electrons]": [[10.8, 27.3, 2, "moved to the ionisation energy"], [13.6, 29.2, 4], [15.4, 27.9, 2], [15.9, 31.0, 4], [16.2, 78.1, 4], [16.6, 76.9, 8], [16.7, 36.6, 4], [16.9, 65.6, 2], [17.5, 60.2, 2], [17.5, 66.5, 4], [17.8, 77.3, 6], [20.6, 22.7, 2], [26.4, 33.6, 4], [28.9, 24.7, 2], [39.5, 89.1, 6], [41.6, 105.5, 2], [44.8, 59.5, 6], [70.5, 27.8, 2], [306.2, 435.9, 6], [714.3, 1013.4, 8]], "BEB_cross_section_Å²": {"10 eV": 0.0192, "12 eV": 0.325, "15 eV": 0.93, "20 eV": 3.76, "30 eV": 9.58, "50 eV": 15.2, "70 eV": 17.2, "100 eV": 17.6, "200 eV": 15.1, "500 eV": 9.43, "1000 eV": 5.87}, "its_peak": {"eV": 93, "Å²": 17.7}, "BEB_rate_coefficient_for_Maxwellian_electrons_m³_per_s": {"kT = 2 eV": {"value": 1.9e-16, "with_the_methods'_highest_and_lowest_ionisation_energies": [1.9e-16, 2.3e-16]}, "kT = 3 eV": {"value": 1.7e-15, "with_the_methods'_highest_and_lowest_ionisation_energies": [1.7e-15, 2e-15]}, "kT = 5 eV": {"value": 1.4e-14, "with_the_methods'_highest_and_lowest_ionisation_energies": [1.4e-14, 1.5e-14]}, "kT = 10 eV": {"value": 9.2e-14, "with_the_methods'_highest_and_lowest_ionisation_energies": [9.2e-14, 9.5e-14]}}, "on_G₀W₀'s_levels": {"G₀W₀_levels_[binding_eV,kinetic_eV,electrons,make-up]": [[10.1, 31.4, 2, "52% P 3p"], [12.8, 30.4, 4, "61% C 2p"], [13.8, 84.6, 4, "98% F 2p"], [14.2, 83.5, 8, "96% F 2p"], [14.6, 30.6, 2, "56% C 2p, 37% H 1s"], [14.7, 78.5, 2, "86% F 2p"], [15.0, 50.3, 8, "41% F 2p, 31% C 2p"], [15.4, 76.9, 6, "82% F 2p"], [15.7, 27.1, 4, "55% C 2p, 27% H 1s"], [16.2, 25.6, 2, "52% C 2p, 26% H 1s"], [18.6, 23.4, 2, "38% C 2p, 27% P 3s"], [23.3, 34.4, 4, "52% C 2s, 35% H 1s"], [25.1, 24.4, 2, "41% C 2s, 24% P 3s"], [34.3, 102.6, 6, "79% F 2s"], [35.5, 106.9, 2, "89% F 2s"], [39.4, 47.0, 6, "82% Zr 4p"], [61.9, 27.8, 2, "97% Zr 4s", "DFT's"], [280.2, 435.5, 6, "99% C 1s", "DFT's"], [672.8, 1012.9, 8, "100% F 1s", "DFT's"]], "BEB_cross_section_Å²": {"12 eV": 0.253, "15 eV": 1.18, "20 eV": 5.49, "30 eV": 12.3, "50 eV": 18.5, "70 eV": 20.5, "100 eV": 20.8, "200 eV": 17.5, "500 eV": 10.8, "1000 eV": 6.69}, "its_peak": {"eV": 88, "Å²": 20.9}, "BEB_rate_coefficient_for_Maxwellian_electrons_m³_per_s": {"kT = 2 eV": 2.2e-16, "kT = 3 eV": 2.3e-15, "kT = 5 eV": 1.9e-14, "kT = 10 eV": 1.2e-13}, "agreement": "Its first level, at 10.10 eV, is 2% above ωB97M-V's vertical ionisation energy. Its peak is 18% above that on Hartree–Fock's levels, and its rate at kT = 3 eV is 32% above theirs."}, "in_ωB97M-V": {"dipole_moment_D": 6.19, "mean_polarisability_Å³": 14.9}, "atoms_in_ωB97X-D3(BJ)_Å": "Zr 0.000 0.000 0.000; F 1.917 -0.106 0.144; F -0.957 -1.669 -0.089; F -0.449 0.544 1.791; F -0.725 1.491 -0.984; C 1.482 -2.352 -2.784; P 0.616 -0.762 -2.622; C 1.678 0.416 -3.510; C -0.842 -0.938 -3.693; H 2.429 -2.303 -2.228; H 1.689 -2.597 -3.837; H 0.862 -3.145 -2.340; H 1.879 0.087 -4.541; H 1.184 1.399 -3.529; H 2.630 0.520 -2.968; H -0.563 -1.225 -4.718; H -1.509 -1.704 -3.269; H -1.386 0.017 -3.716", "run_times": ["ωB97X-D3(BJ) relaxations of a neutral species, with its vibrations, and its single points in four functionals and with spin–orbit coupling, and its ions at that structure, its Hartree–Fock orbitals and its dipole in small fields, in PySCF (18 atoms): 1,046 s on 8 vCPUs (AMD EPYC).", "ωB97X-D3(BJ) single points of a neutral and its cation, with the neutral's Hartree–Fock orbitals and G0W0 levels, in PySCF (18 atoms): 242 s on 8 vCPUs (Intel Xeon)."]}